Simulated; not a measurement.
{"formula": "CoSbS", "space_group": "Pbca", "property": "point defect", "of": {"defect": "Br on S's site"}, "method": {"name": "r²SCAN supercell at one k-point, searched from several starting structures in PBEsol, corrected for its size, and set against HSE06's band edges", "program": "VASP 6.6.1, with our DFT code for the band edges and the permittivity, and pydefect 0.10.1 for the correction"}, "notes": ["Charges from +1 to −1 were calculated, in a supercell of 96 atoms whose images lie 11.8 Å apart. There, at one mean-value k-point, away from Γ, VASP relaxed ten defect structures with PBEsol, and then, with r²SCAN, the best at each charge that the defect held. A relaxation stops, often at its first step in the second functional, once it is predicted to gain under 4 meV more in the first or 8 meV in the second, and that gain is counted. One that runs out of steps may have up to 50 meV left. The size correction (after Kumagai and Oba) uses a static permittivity of 25 to 29 by axis.", "Br₂ is taken as no richer than at 1000 K and 1 bar, and all else is at 0 K.", "Only the nearest neighbours are listed, so longer bonds may be left out. HSE06 may make the gap of a non-magnetic compound of Co far too wide, as it does pyrite's by over 1 eV, so levels may lie nearer one edge or both than is given. The edges' error also passes into the formation energies of charged states, and of those with a shallow or localised carrier."], "caution": "Some of these results are doubtful; see the notes after them.", "structure": {"cell": {"a": 5.845, "b": 5.924, "c": 11.669}, "sites": [["Co", "8c", 0.0152, 0.1801, 0.1401], ["Sb", "8c", 0.1297, 0.1916, 0.9305], ["S", "8c", 0.1254, 0.5563, 0.1859]], "relaxed_in": "r²SCAN", "starting_structure": "a calculated one from the Materials Project"}, "values": {"host_band_gap_eV": 1.0, "stable_charges": [1, 0], "further_charges_may_be_stable": true, "transition_levels": [{"charges": "+1/0", "above_valence_band_eV": 0.99, "below_conduction_band_eV": 0.01, "kind": "shallow donor"}], "formation_energy_with_fermi_level_at_valence_band_top_eV": {"+1": 1.29, "0": 2.27}, "formation_energy_with_fermi_level_in_mid_gap_eV": 1.79, "growth_for_these_energies": {"favours_the_defect": "most", "chemical_potentials_from_elements_at_0_K_eV": {"Br": -1.08, "S": -0.52}, "in_equilibrium_with": ["the phases into which the crystal would decompose, in its place", "Br₂ gas at 1000 K and 1 bar", "elemental Sb", "solid Co₃S₄ from the Materials Project", "solid CoSb₃ from the Materials Project"]}}, "ground_state": {"method": "r²SCAN", "program": "our DFT code", "energy_above_hull_meV_per_atom": 50, "magnetic_order": "none"}, "notes_on_the_results": {"notes": ["Aligned by the mean electrostatic potential, HSE06's valence-band top lies 0.30 eV below r²SCAN's, and its conduction-band bottom 0.22 eV above r²SCAN's, whose gap is 0.48 eV with the supercell's settings. These values leave out spin–orbit coupling, which hardly changes the ground state's gap. Unless it is said below, a deep level stays put while those edges move, so its depth changes by that edge's shift.", "The level (+1/0) is shallow: no deeper state of its electron was found by a search that began in PBEsol, and a hydrogen-like model with a calculated band mass of 0.59 free-electron masses binds it by roughly 0.011 eV.", "At a charge of +1, it has 3 Co at 2.38 to 2.47 Å and 1 Sb at 2.72 Å, where S had 3 Co at 2.29 to 2.38 Å and 1 Sb at 2.51 Å.", "These energies put the crystal 43 meV per atom above its competing phases of other formulas, so it is taken as level with them, which narrows the chemical potentials' range or fixes them.", "This method can miss carriers that trap themselves on low-spin Co in its oxides, so it may miss one on Co here, and a shallow level may in truth be deep. At a charge of −1 the extra electrons spread widely from each of the search's usual starting structures that settled in PBEsol, whose conduction band lies too low. So four distorted starting structures were relaxed again at a k-point where that band lies 0.10 eV higher. None gave a settled structure with those electrons localised in the gap. A DX centre isn't ruled out.", "The remaining notes are on the crystal's structure and ground state.", "The crystal lies 50 meV per atom above another structure of this formula, a measured one (COD 9004094) in space group Pbca too but with its atoms arranged differently.", "In r²SCAN, a gap as narrow as this crystal's is often half the real one, or less."], "on_the_method": {"known_error": "Twenty donors' levels were 0.15 eV from measured ones on average, but the seven deeper than 0.1 eV were 0.4 off and the worst 1.4; formation energies were 0.5 eV off for Schottky and Frenkel pairs, nearly all in halides, and a like calculation of neutral oxygen vacancies was 0.8 eV off."}}, "run_times": {"this_property": ["Our DFT code, r²SCAN single point (24 atoms, 24 k-points): 30 s on 4 vCPUs (Intel Xeon).", "Our DFT code, HSE06 single point with band energies (24 atoms, 75 k-points, bands at 8 k-points): 9.8 min on 32 vCPUs (Intel Xeon).", "Our DFT code, HSE06 single point (24 atoms, 75 k-points): 4.2 min on 32 vCPUs (Intel Xeon).", "Our DFT code, r²SCAN single point with band energies (24 atoms, 75 k-points, bands at 4 k-points): 44 s on 4 vCPUs (Intel Xeon).", "Our DFT code, r²SCAN DFPT Γ-point phonons, permittivity and Born charges with their ground state (24 atoms, 100 k-points, further k-points of its own for the field's response): 8.1 min on 16 vCPUs (Intel Xeon).", "pydefect, finite-size charge corrections, 9 runs: 2 to 3 s each on 4 vCPUs (AMD EPYC), summing to 19 s.", "Its runs, timed or not, include those on the perfect crystal, and any on an element, but not those behind its hull of competing phases."]}}